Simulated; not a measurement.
{"formula": "CuPt2Te4", "space_group": "Cmmm", "property": "optical response and colour of a metal", "method": {"name": "r²SCAN+rVV10", "program": "dft", "known_error": "In our tests on 21 metals, its reflectance near 633 nm missed the measured one by 4 percentage points in the median, but by 19 to 28 in copper, TiN and AuAl₂, and in an earlier test by 38 in VN."}, "notes": ["The spectrum is that of independent particles, without local fields or spin–orbit coupling. The free electrons' damping isn't calculated, but taken as 0.1 eV. The transitions between bands are smeared by 0.1 eV, and their lifetimes, which would smooth peaks and dips, are left out.", "A reflectance is a flat surface's at normal incidence, and the colour is that of its mirror reflection in daylight. They and ε are means over polarisations. The film is free-standing and has that mean ε, and the sunlight is AM1.5G. The sphere is far smaller than the wavelength, and a value for a range is a mean over photon energy.", "The lowest plasmon is taken as the first energy at which ε₁ rises through zero with an ε₂ under 2, or under 5 if that zero is sharp. The strongest peak of energy loss can lie far higher. Over 8 eV ε₁ often grazes zero, so the plasmon can be many eV wide, and another zero could have counted. Its energy hasn't been tested against measurement.", "The remaining notes are on the crystal's structure and ground state.", "r²SCAN+rVV10 puts Cu's and Ag's filled d levels too high, so such a compound's gap is typically 0.6 to 1.1 eV too narrow, and can close."], "values": {"unscreened_plasma_energy_of_free_electrons_eV": 2.04, "least_unscreened_plasma_energy_over_polarisations_eV": 1.31, "polarisation_of_plasmon_and_onset": "along b", "lowest_plasmon_eV": 17.61, "interband_onset_eV": null, "reflectance_percent": {"450 nm": 53, "550 nm": 54, "633 nm": 53, "650 nm": 53}, "permittivity_at_633_nm": {"ε1": 4.2, "ε2": 16}, "interband_ε2": {"0.5 eV": 31, "0.75 eV": 25, "1 eV": 21, "1.25 eV": 25, "1.5 eV": 23, "2 eV": 16, "3 eV": 9.4, "5 eV": 11}, "colour_CIELAB": {"L*": 78, "a*": -2, "b*": 1, "C*": 2}, "sunlight_absorbed_by_an_opaque_piece_percent": 47, "daylight_through_a_10_nm_film_percent": 26, "width_of_hyperbolic_range_eV": 0.0, "absorption_of_a_small_sphere_in_water_um2_per_um3": {"400 to 700 nm": 19, "700 to 1350 nm": 3.8}, "mean_interband_ε2_from_800_to_2500_nm": 24}, "structure": {"cell": {"a": 7.675, "b": 11.576, "c": 7.805}, "sites": [["Cu", "4i", 0, 0.354, 0], ["Pt", "4f", 0.25, 0.25, 0.5], ["Pt", "4k", 0, 0, 0.2497], ["Te", "4g", 0.2454, 0, 0], ["Te", "4h", 0.2395, 0, 0.5], ["Te", "8n", 0, 0.2308, 0.2695]], "relaxed_in": "r²SCAN+rVV10", "starting_structure": "a guess, made by putting other elements into another crystal's structure, and relaxing or resizing it with learned potentials"}, "ground_state": {"method": "r²SCAN+rVV10", "program": "dft", "energy_above_hull_meV_per_atom": 56, "magnetic_order": "none"}, "notes_on_the_results": {"notes": ["The free electrons' plasma energy is 2.04 eV (1.7 along a, 2.8 along b and 1.3 along c). The plasmon is given for light polarised along b, where the crystal conducts best. That polarisation's ε₁ first rises through zero at 3.39 eV, but with an ε₂ of 4.8 that is too damped to count as a plasmon. With such a loss a zero counts only if its width is under a fifth of its energy, and this one's width is 1.34 eV. The lowest zero that is sharp, or has little loss, is the plasmon at 17.61 eV.", "Up to 8 eV, the mean ε₂ of the transitions between bands has a local peak of 11 at 4.9 eV. For light polarised along b, the ε₂ of the transitions between bands is already over 1 at 0.3 eV, the lowest energy that is looked at, so no onset is given. A clear window, in which it stays under 1 just above the plasmon, is looked for only where the plasmon lies under 5 eV.", "At 633 nm, by axis, ε is 13 + 18i along a, −9.3 + 13i along b and 9.5 + 18i along c. Depending on the polarisation, it reflects 46% along a, 64% along b and 47% along c, a contrast of 18 points.", "Between 0.5 and 5 eV, a small sphere of it in water absorbs with its most prominent peak at 3.28 eV, where its cross-section for each volume is 44 μm² per μm³ and ε is −0.77 + 5.0i for the polarisation that absorbs most. The sphere's plasmon needs ε₁ near −3.5 and a small ε₂.", "From 0.3 eV, the lowest energy that is looked at, to 2.64 eV, ε₁ is negative for one polarisation and positive for another, and that is the widest of several such stretches. But to count as hyperbolic it has to be larger in size than ε₂ in both, and no such range is 0.05 eV wide. Within that stretch it comes nearest at 1.67 eV, where ε is 14 + 17i along a, −17 + 20i along b and 11 + 21i along c."]}, "run_times": {"this_property": ["r²SCAN+rVV10 single point with independent-particle optics (14 atoms, 192 k-points, 96-point k-mesh for the optics, 237 bands, k·p interpolation between the k-points): 69 s on 16 vCPUs (Intel Xeon)."]}}